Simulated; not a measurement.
{"material": "monolayer WSSe (Se side down) on Mg(0001)", "family": "contacts to monolayer semiconductors", "design": {"channel": "Se-down-WSSe", "contact": "Mg", "face": null}, "system": "monolayer WSSe (Se side down) on Mg(0001)", "channel": "WSSe (Se side down)", "contact": "Mg", "contact_structure": "hcp", "contact_face": "(0001)", "method": "One unstrained sheet on a slab of the contact, relaxed in r²SCAN+rVV10 by our DFT code, with 0.1 eV of Gaussian smearing, from a structure that the learned potential PET-MAD had chosen and relaxed. The free sheet's HSE06 band edges, with spin–orbit shifts from r²SCAN in VASP, are placed by the electrostatic potential at the sheet's innermost atoms. The values are the cells' weighted mean.", "check_against_measurements": {"summary": "Against published spectra of 18 monolayers on clean conductors (such as those of Bruix et al.), hole barriers were 0.20 eV off (root mean square, and 0.64 at worst), and the change from one channel to another 0.13 eV off, while three monolayer transistors' electron barriers (Xing et al. and Liu et al.) were 0.16 to 0.63 eV under the calculated ones. The change from one contact to another is much less sure: in those spectra it was 0.23 eV off, no better than predicting no change (0.20), and in devices, mostly of thicker flakes that were calculated as one sheet, it was 0.34 eV off against 0.42, a gain that rests on one laboratory's series, with only 5 of 14 large calculated changes measured at half their size or more. One more measured contact gave no result, as its relaxation didn't settle. A later comparison, with one spectrum each of MoSSe, WSSe, PtTe₂, phosphorene, arsenene and PbI₂ (such as that of Sakano et al.), was worse: their hole barriers were 0.38 eV off (0.73 for phosphorene), and a change of channel 0.41 eV, against 0.73 for predicting none. Beyond those, only the dichalcogenides of Mo and W, PtSe₂, InSe and GaSe were compared. The other properties, the metallic compounds and most of the other contacts weren't.", "properties": {"electron barrier": {"bar": "missed, with an error of 0.23 eV in a change of contact in spectra, against 0.20 for predicting no change, though it met the bar in devices and, over all the spectra, for a change of channel", "least_change_taken_as_resolved": "0.45 eV"}, "hole barrier": {"bar": "missed, with an error of 0.23 eV in a change of contact in spectra, against 0.20 for predicting no change, though it met the bar in devices and, over all the spectra, for a change of channel", "least_change_taken_as_resolved": "0.45 eV"}}, "failed": {"a barrier's change between two contacts, against spectra": "an error in a change of 0.23 eV, against a bar of 0.40 and 0.20 for predicting no change, though it beat that against devices"}}, "limits": "This is an ideal, clean and static contact to an undoped sheet, unlike a metal that is evaporated straight onto one. The free sheet's edges are moved rigidly, which leaves out the contact's screening of the gap and the mixing of their states. Barriers read from transistors can be far lower. Only pure Fe, Co and Ni have spin, and no charge density wave is looked for, though a contact's free top layer can relax into one. The sheet can shift one thin slab's work function by up to about 0.3 eV.", "notes": ["its edges are moved with the potential at its middle, so once carriers enter a band that lies on one side, the barriers can be off by about 0.3 eV"], "definitions": "The electron barrier is the sheet's conduction edge less the Fermi level, and the hole barrier the Fermi level less its valence edge. The spacing is between the two facing planes of atoms. The work of separation parts the two without letting either relax.", "free_sheet": {"structure": "Janus 2H", "lattice_A": [3.233, 3.233], "ionisation_energy_eV": 5.216, "electron_affinity_eV": 3.286}, "values": {"electron_barrier_eV": 0.642, "hole_barrier_eV": 1.288, "work_function_of_slab_underside_eV": 3.918, "vacuum_level_change_on_adding_sheet_eV": 0.748, "rigid_work_of_separation_J_per_m2": 0.386, "spacing_between_outer_planes_A": 2.937}, "cells": [{"contact_thickness": "4 planes", "contact_strains": [0.0187, 0.0187], "area_A2": 9.05, "weight": 0.5, "values": {"electron_barrier_eV": 0.618, "hole_barrier_eV": 1.312, "work_function_of_slab_underside_eV": 3.911, "vacuum_level_change_on_adding_sheet_eV": 0.728, "rigid_work_of_separation_J_per_m2": 0.391, "spacing_between_outer_planes_A": 2.919}, "largest_force_eV_per_A": 0.007, "structure_from_learned_potential": {"cell_A": [[3.233, 0.0, 0.0], [-1.616, 2.8, 0.0], [0.0, 0.0, 27.73]], "symbols": ["W", "S", "Se", "Mg", "Mg", "Mg", "Mg"], "positions_A": [[1.622, 0.929, 19.19], [1.621, 2.795, 20.73], [1.622, 2.796, 17.508], [0.006, 0.002, 14.696], [0.0, 1.867, 12.162], [0.0, 0.0, 9.591], [0.0, 1.867, 7.0]]}, "structure_after_dft": {"cell_A": [[3.233, 0.0, 0.0], [-1.616, 2.8, 0.0], [0.0, 0.0, 27.73]], "symbols": ["W", "S", "Se", "Mg", "Mg", "Mg", "Mg"], "positions_A": [[1.623, 0.934, 19.29], [1.623, 2.801, 20.819], [1.623, 2.8, 17.578], [0.001, 0.0, 14.66], [0.0, 1.867, 12.079], [0.0, 0.0, 9.565], [0.0, 1.867, 6.977]]}}, {"contact_thickness": "5 planes", "contact_strains": [0.0187, 0.0187], "area_A2": 9.05, "weight": 0.5, "values": {"electron_barrier_eV": 0.666, "hole_barrier_eV": 1.264, "work_function_of_slab_underside_eV": 3.925, "vacuum_level_change_on_adding_sheet_eV": 0.768, "rigid_work_of_separation_J_per_m2": 0.381, "spacing_between_outer_planes_A": 2.955}, "largest_force_eV_per_A": 0.011, "structure_from_learned_potential": {"cell_A": [[3.233, 0.0, 0.0], [-1.616, 2.8, 0.0], [0.0, 0.0, 30.288]], "symbols": ["W", "S", "Se", "Mg", "Mg", "Mg", "Mg", "Mg"], "positions_A": [[1.625, 0.94, 21.748], [1.625, 2.806, 23.288], [1.626, 2.807, 20.066], [0.004, 0.002, 17.254], [0.0, 1.867, 14.723], [0.0, 0.0, 12.164], [0.0, 1.867, 9.588], [0.0, 0.0, 7.0]]}, "structure_after_dft": {"cell_A": [[3.233, 0.0, 0.0], [-1.616, 2.8, 0.0], [0.0, 0.0, 30.288]], "symbols": ["W", "S", "Se", "Mg", "Mg", "Mg", "Mg", "Mg"], "positions_A": [[1.624, 0.939, 21.888], [1.624, 2.806, 23.417], [1.624, 2.806, 20.177], [0.002, 0.002, 17.222], [0.0, 1.867, 14.634], [0.0, 0.0, 12.077], [0.0, 1.867, 9.527], [0.0, 0.0, 6.945]]}}], "notes_on_the_results": {"notes": ["the sheet is polar, so its ionisation energy and affinity are those of the side that faces the contact; on the free sheet's far side the vacuum level differs from that side's by +0.71 eV, in r²SCAN"]}, "run_times": ["starting structure from the learned potential PET-MAD, 2 runs (7 to 8 atoms): 18 to 19 s each on 16 vCPUs (Intel Xeon).", "r²SCAN+rVV10 relaxation in our DFT code, 2 runs (7 to 8 atoms): 18 to 24 s each on 16 vCPUs (AMD EPYC).", "r²SCAN+rVV10 single point in our DFT code, 2 runs (7 to 8 atoms): 12 to 50 s each on 16 vCPUs (AMD EPYC, Intel Xeon).", "r²SCAN+rVV10 single points on the whole and its two parts in our DFT code, 2 runs (7 to 8 atoms): 14 to 56 s each on 16 vCPUs (AMD EPYC, Intel Xeon)."]}